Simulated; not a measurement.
{"formula": "Co2RhIr2", "space_group": "Cmmm", "property": "electric field gradients and quadrupole couplings", "method": {"name": "r²SCAN", "program": "dft", "known_error": "These runs use the DFT code's usual PAW data, as the ground state did."}, "notes": ["The gradients are for atoms at rest. Vzz is the tensor's principal value of largest size. A coupling is the size of eQVzz/h, for the isotope's tabulated quadrupole moment Q (Stone, IAEA, INDC(NDS)-0833, 2021).", "Spin–orbit coupling is left out, which can move the gradients at and beside Ir. In our tests it moved some heavy elements' by next to nothing, and Bi's in Bi₂Se₃ by over half.", "The gradients are those of the magnetic state, whose order, uneven filling of the orbitals or slight distortion can give a site a gradient or an asymmetry that the structure's symmetry forbids. Where it makes a site's atoms differ, the largest is given. An NQR line leaves out the hyperfine field of that order, which would split it.", "The remaining notes are on the crystal's structure and ground state.", "r²SCAN puts the magnetic metals Cr, Fe and Co too low in energy beside many of their compounds, so one that has been made can seem unstable, most of all where that element is among its competing phases.", "r²SCAN can give a metal moments that are too large, or that the real one lacks, and can choose the wrong order."], "caution": "Some of these results are doubtful; see the notes after them.", "values": {"sites": {"Co": {"Vzz_1e21_V_per_m2": -3.01, "asymmetry": 0.08, "isotope": "59Co", "quadrupole_coupling_size_MHz": 30.6, "highest_NQR_line_MHz": 6.55}, "Rh": {"Vzz_1e21_V_per_m2": -0.9, "asymmetry": 0.71}, "Ir": {"Vzz_1e21_V_per_m2": -6.87, "asymmetry": 0.69, "Vzz_axis": "along c (towards a neighbouring Ir)", "isotope": "191Ir", "quadrupole_coupling_size_MHz": 136, "highest_NQR_line_MHz": 73.0}}}, "structure": {"cell": {"a": 3.965, "b": 12.304, "c": 2.649}, "sites": [["Co", "4i", 0, 0.2029, 0], ["Rh", "2a", 0, 0, 0], ["Ir", "4j", 0, 0.3882, 0.5]], "relaxed_in": "r²SCAN", "starting_structure": "a calculated one from the Alexandria database"}, "ground_state": {"method": "r²SCAN", "program": "dft", "energy_above_hull_meV_per_atom": 60, "magnetic_order": "antiferromagnetic"}, "notes_on_the_results": {"notes": ["By Löwdin's projections in the DFT code, Ir's d orbitals hold 7.98 electrons, and dxy + dx²−y² − (dxz + dyz)/2 − dz² is +0.11, with z along the axis of Vzz. These counts move charge from anions to cations, so they compare only between sites with like neighbours, and to about 0.03 electron. A positive imbalance makes Vzz more positive, but uneven p orbitals, which aren't counted, often outweigh it.", "The gradient at Ir is less sure than the known error says.", "At Co and Rh, a coarser mesh of k-points may change the gradient by up to a quarter, or by 0.04 × 10²¹ V/m² where it is small."]}, "run_times": {"this_property": ["r²SCAN single point with electric field gradients (10 atoms, 3,080 k-points, spin-polarised): 1.8 min on 16 vCPUs (Intel Xeon).", "r²SCAN single point with electric field gradients on a coarser k-mesh as a check (10 atoms, 1,440 k-points, spin-polarised): 83 s on 16 vCPUs (Intel Xeon).", "r²SCAN single point (10 atoms, 672 k-points, spin-polarised): 63 s on 16 vCPUs (Intel Xeon).", "Together these used 67 vCPU-minutes."]}}